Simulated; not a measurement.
{"formula": "Ba3NiC4", "space_group": "C2/m", "property": "relaxed structure and formation energy", "method": {"name": "r²SCAN", "program": "dft", "known_error": "On alloys and other crystals with few anions or none in our tests, it missed measured formation enthalpies by 0.05 eV per atom and volumes by 1.5% on average. Its competing phases and elements may have used any of our builds. Put on one zero, their energies agreed within 0.13 meV per atom in nine of ten, but about one magnetic run in fifty ended in another state."}, "notes": ["A learned potential took the relaxation's first steps, and DFT finished it. No distortion of lower symmetry was looked for, except any that an order of spins or orbitals brings, so the crystal may be unstable against one.", "The hull is built from a list of measured and predicted phases of these elements, in the same method. Most of those were relaxed by a learned potential and then loosely by DFT, which in a few left the potential's cell as it was.", "In our tests the cohesive energies of 22 transition metals missed by 0.4 eV per atom on average, and a compound carries its elements' errors in proportion.", "The states at the Fermi level are averaged over about 0.1 eV.", "A label such as Ba1 counts that element's sites, in the structure's order.", "The formation energy is relative to bcc Ba, ferromagnetic fcc Ni and graphite.", "Our list of phases has no other structure of this formula, so none was compared."], "values": {"formation_energy_eV_per_atom": -0.156, "energy_above_hull_meV_per_atom": 19, "cohesive_energy_eV_per_atom": 5.31, "band_gap_eV": 0.0, "states_at_fermi_level_per_eV_per_atom": 0.42, "unenhanced_sommerfeld_coefficient_mJ_per_K2_per_mol_of_atoms": 0.99, "density_g_per_cm3": 5.11, "volume_Å3_per_atom": 21.07, "magnetic_order": "none", "dimensions_of_bonding": 3, "is_polar": false, "nearest_neighbours_Å": {"C–C": 1.3, "Ni–C": 1.8, "Ba–C": 2.93}, "neighbours": {"Ba1": "8 C (4 at 2.94 and 4 at 3.34 Å) and 4 Ni at 3.21 Å", "Ba2": "7 C (3 at 2.93, 2 at 3.14 and 2 at 3.31 Å)", "Ni": "2 C at 1.80 Å (180° apart)", "C1": "1 C at 1.30 Å and 7 Ba at 2.93 to 3.34 Å", "C2": "1 C at 1.30 Å, 1 Ni at 1.80 Å (C–C–Ni 177°) and 4 Ba (2 at 2.93 and 2 at 2.94 Å)"}, "shortest_distances_of_other_pairs_Å": {"Ba–Ba": 3.43}, "lowest_mixture_of_other_formulas": [{"formula": "Ba7Ni2C12", "space_group": "P-3", "share_of_atoms": 0.656, "formation_energy_eV_per_atom": -0.198, "structure_is_from": "our own calculations"}, {"formula": "Ba2NiC2", "space_group": "P-3m1", "share_of_atoms": 0.312, "formation_energy_eV_per_atom": -0.143, "structure_is_by_analogy": true}, {"formula": "Ba", "share_of_atoms": 0.031}], "energy_above_that_mixture_meV_per_atom": 19}, "structure": {"cell": {"a": 16.906, "b": 4.091, "c": 4.941, "beta": 99.44}, "sites": [["Ba", "2a", 0, 0, 0], ["Ba", "4i", 0.1722, 0, 0.717], ["Ni", "2d", 0, 0.5, 0.5], ["C", "4i", 0.3475, 0, 0.7716], ["C", "4i", 0.4097, 0, 0.6498]], "relaxed_in": "r²SCAN", "before_relaxation": {"source": "a calculated one from the Alexandria database", "space_group": "C2/m", "cell": {"a": 17.02, "b": 4.134, "c": 4.985, "beta": 99.76}, "sites": [["Ba", "2a", 0, 0, 0], ["Ba", "4i", 0.1732, 0, 0.7141], ["Ni", "2d", 0, 0.5, 0.5], ["C", "4i", 0.3477, 0, 0.773], ["C", "4i", 0.4096, 0, 0.6508]]}}, "notes_on_the_results": {"notes": ["Through its 8 C, Ba1 shares faces with 4 Ba, edges with 6 Ba, and corners with 8 Ba. Through its 7 C, Ba2 shares faces with 3 Ba, edges with 9 Ba, and corners with 8 Ba. That count leaves out Ni.", "No lower state came from starting with parallel or opposed spins."]}, "run_times": {"relaxation_and_ground_state": ["The learned potential PET-OMat, first guess at the structure, which DFT may not use (8 atoms): 11 s on 4 vCPUs (AMD EPYC).", "r²SCAN single point, 9 runs (8 atoms): from 10 s (64 k-points, spin-polarised) to 25 s (216 k-points, spin-polarised, light settings) on 4 vCPUs (AMD EPYC), summing to 2.3 min.", "r²SCAN single point, 4 runs: from 10 s (8 atoms, 576 k-points) to 19 s (16 atoms, 120 k-points, spin-polarised, light settings) on 16 vCPUs (AMD EPYC), summing to 60 s.", "r²SCAN relaxation (8 atoms, 243 k-points, 6 steps): 12 s on 16 vCPUs (AMD EPYC).", "r²SCAN single point with band energies (8 atoms, 280 k-points, bands at 341 k-points): 8 s on 16 vCPUs (AMD EPYC).", "Together these used 31 vCPU-minutes."]}}